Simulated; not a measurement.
{"formula": "C7H10N2", "space_group": "P2_1/c", "property": "refractive index and optical absorption", "method": {"name": "r²SCAN+rVV10 by independent particles, moved to HSE06's gap, without excitons, local fields, phonons or spin–orbit coupling", "program": "dft", "known_error": "In our tests on three crystals of molecules or rare-gas atoms the refractive index was 6 to 9% too high, partly because their relaxed cells are denser than the measured ones."}, "notes": ["Local fields, which are strong in a molecule or a molecular ion, would lower the index most along its bonds, and can halve the birefringence.", "The onsets rest on HSE06's gap, which is too narrow in such crystals, and leave out excitons, which lower a real edge and so take back much of that error, or reverse it. In our two tests, that gap lay 0.3 and 0.4 eV above the measured edge of absorption.", "Coordinates of k are in the reciprocal axes of the conventional cell.", "The remaining notes are on the crystal's structure and ground state.", "In a crystal of molecules, the gap in r²SCAN+rVV10 was typically 35 to 45% narrower than by G₀W₀ in our tests."], "values": {"refractive_index_at_long_wavelengths": 1.76, "electronic_permittivity": 3.11, "refractive_index_at_589_nm": 1.81, "refractive_index_at_589_nm_by_polarisation": {"along b": 1.74, "at 24° from c": 1.74, "at 23° from a": 1.96}, "birefringence_at_long_wavelengths": 0.193, "birefringence_at_589_nm": 0.224, "abbe_number": 20, "onset_of_direct_absorption_at_1_per_μm_eV": 4.4, "onset_above_band_gap_eV": 0.1, "onset_of_direct_absorption_at_10_per_μm_eV": 4.42, "direct_absorption_at_589_nm_per_μm": 0, "efficiency_of_an_ideal_solar_cell_0.5_μm_thick_by_direct_absorption_percent": 0.0}, "structure": {"cell": {"a": 11.506, "b": 7.467, "c": 7.603, "beta": 89.79}, "sites": [["C", "4e", 0.0984, 0.1721, 0.3302], ["C", "4e", 0.1572, 0.5563, 0.6036], ["C", "4e", 0.1883, 0.0594, 0.2398], ["C", "4e", 0.2391, 0.6629, 0.5196], ["C", "4e", 0.3046, 0.0664, 0.2939], ["C", "4e", 0.3546, 0.6537, 0.5717], ["C", "4e", 0.3886, 0.5401, 0.7077], ["H", "4e", 0.0128, 0.1514, 0.2725], ["H", "4e", 0.0668, 0.5631, 0.5649], ["H", "4e", 0.0918, 0.1404, 0.4708], ["H", "4e", 0.1188, 0.1848, 0.8219], ["H", "4e", 0.2141, 0.7507, 0.4128], ["H", "4e", 0.2768, 0.2417, 0.4961], ["H", "4e", 0.42, 0.7313, 0.5022], ["H", "4e", 0.4022, 0.1302, 0.5095], ["H", "4e", 0.4397, 0.0987, 0.8167], ["H", "4e", 0.4671, 0.5905, 0.208], ["N", "4e", 0.3414, 0.1824, 0.4266], ["N", "4e", 0.504, 0.5351, 0.7665]], "relaxed_in": "r²SCAN+rVV10", "starting_structure": "a measured one from the Crystallography Open Database"}, "ground_state": {"method": "r²SCAN+rVV10", "program": "dft", "energy_above_hull_meV_per_atom": 105, "magnetic_order": "none"}, "notes_on_the_results": {"notes": ["Every transition is moved up by 0.77 eV, which makes the least direct gap 4.40 eV, as in HSE06. The band gap in HSE06 is 4.30 eV, and without phonons nothing is absorbed between the two.", "The transition across r²SCAN+rVV10's least direct gap, at a point near k = (0.48, 0.33, 0.07), is weak: its Kane energy 2|p|²/m is 0.76 eV, as a mean over polarisations. That is summed over the 2 transitions within about 0.03 eV of the lowest. The first transition at that point whose mean Kane energy is 1 eV or more lies 0.66 eV higher. But absorption is strong just above that gap, so the transition across the least direct gap doesn't describe the edge.", "Up to 11 eV, the mean ε₂, smoothed by 0.1 eV, has peaks of 4.3 at 5.1 eV, 4.2 at 6.0 eV and 1.8 at 7.9 eV.", "The remaining notes are on the crystal's structure and ground state.", "Its volume ends 8% smaller than in the measured structure from which it began. The calculation leaves out thermal and zero-point expansion."]}, "run_times": {"this_property": ["HSE06 single point with band energies (76 atoms, 8 k-points, bands at 5 k-points): 45 s on 16 vCPUs (Intel Xeon).", "r²SCAN+rVV10 single point with independent-particle optics (76 atoms, 24 k-points, 265 bands, k·p interpolation between the k-points): 1.7 min on 16 vCPUs (Intel Xeon).", "r²SCAN+rVV10 single point with independent-particle optics (76 atoms, 24 k-points, 1 k-point for the optics, 110 empty bands): 19 s on 16 vCPUs (Intel Xeon).", "Together these used 45 vCPU-minutes."]}}